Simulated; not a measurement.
{"formula": "TlAgMnI4", "space_group": "I-4", "property": "magnetic ground state among collinear orders", "method": {"name": "r²SCAN+U+rVV10 (U = 1.7 eV on Mn)", "program": "dft", "known_error": "On oxides and halides with a U in our tests, it told rightly whether a magnet has a net moment or is an antiferromagnet in 158 of 184, missed measured ordered moments by 0.3 μB on average, and gave an order to 10 of 11 that really have none. Its competing phases and elements may have used any of our builds. Put on one zero, their energies agreed within 0.13 meV per atom in nine of ten, but about one magnetic run in fifty ended in another state."}, "notes": ["The moments are spins alone, and a site's is that within a sphere whose radius is about 0.4 of its atom's shortest bond.", "The values with spin–orbit coupling rest on a further run, with no atom moved and the spins started along c. All the others leave it out.", "In our tests on five chlorides and bromides, the gap in r²SCAN with a U was up to 1.5 eV too narrow.", "With spin–orbit coupling a gap in r²SCAN+U+rVV10 is usually too narrow, so it needn't be nearer the real one than the gap without."], "caution": "Some of these results are doubtful; see the notes after them.", "structure": {"cell": {"a": 7.822, "c": 8.742}, "sites": [["Tl", "2a", 0, 0, 0], ["Ag", "2b", 0, 0, 0.5], ["Mn", "2c", 0, 0.5, 0.25], ["I", "8g", 0.2064, 0.2269, 0.331]], "relaxed_in": "r²SCAN+U+rVV10 (U = 1.7 eV on Mn)", "starting_structure": "a calculated one from the Alexandria database"}, "values": {"magnetic_order": "antiferromagnetic", "kind_of_order_is_decided_in_this_method": true, "net_moment_μB_per_formula_unit": 0.0, "site_moments_μB": {"Mn": [4.56, -4.56]}, "with_spin_orbit": {"sizes_of_spin_moments_μB": {"Mn": 4.56}}, "without_it_on_the_same_k_points": {"sizes_of_spin_moments_μB": {"Mn": 4.56}}, "list_of_orders": [{"order": "the ground state's order (spins opposed in all of the Mn–Mn pairs at 7.05 Å)", "energy_meV_per_magnetic_atom": -1.1}, {"order": "spins opposed in half of the Mn–Mn pairs at 7.05 Å", "energy_meV_per_magnetic_atom": -1.1}, {"order": "parallel spins", "energy_meV_per_magnetic_atom": 0}]}, "ground_state": {"method": "r²SCAN+U+rVV10", "program": "dft", "energy_above_hull_meV_per_atom": 73}, "notes_on_the_results": {"notes": ["By their coarse meshes of k-points, the list's energies can be several meV off.", "The crystal's relaxation moved far from the starting structure.", "Spins are opposed in all of the Mn–Mn pairs at 7.05 Å and in none at 7.82 Å. The spins form alternating (001) layers, 4.4 Å apart. With its spins parallel, the net moment is 5.00 μB per formula unit, which counts the spin outside the spheres too. The spins lie 7.0 Å or more apart and hardly couple, so they would be paramagnetic at all but the lowest temperatures.", "This is the lowest state found from six collinear starts. The list's distances and energies, per Mn, are from rougher runs with fewer k-points, on the structure relaxed from parallel spins. With the full k-points, and relaxed only where that promised a gain, this state lies 1.1 meV per Mn below parallel spins. Relaxing this order promised next to no gain, so its structure is the one to which the parallel start relaxed."]}}